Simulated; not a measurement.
{"formula": "Pt3Au5", "space_group": "P2/m", "property": "optical response and colour of a metal", "method": {"name": "r²SCAN", "program": "dft", "known_error": "In our tests on 21 metals, its reflectance near 633 nm missed the measured one by 4 percentage points in the median, but by 19 to 28 in copper, TiN and AuAl₂, and in an earlier test by 38 in VN."}, "notes": ["The spectrum is that of independent particles, without local fields or spin–orbit coupling. The free electrons' damping isn't calculated, but taken as 0.1 eV. The transitions between bands are smeared by 0.1 eV, and their lifetimes, which would smooth peaks and dips, are left out.", "A reflectance is a flat surface's at normal incidence, and the colour is that of its mirror reflection in daylight. They and ε are means over polarisations. The film is free-standing and has that mean ε, and the sunlight is AM1.5G. The sphere is far smaller than the wavelength, and a value for a range is a mean over photon energy.", "r²SCAN puts the filled d bands of Au too high, so any transitions from them begin too low, in a true metal by some tenths of an eV.", "The lowest plasmon is taken as the first energy at which ε₁ rises through zero with an ε₂ under 2, or under 5 if that zero is sharp."], "values": {"unscreened_plasma_energy_of_free_electrons_eV": 6.84, "least_unscreened_plasma_energy_over_polarisations_eV": 6.43, "polarisation_of_plasmon_and_onset": "in the direction in which the crystal conducts best", "lowest_plasmon_eV": null, "interband_onset_eV": null, "reflectance_percent": {"450 nm": 57, "550 nm": 65, "633 nm": 69, "650 nm": 69}, "permittivity_at_633_nm": {"ε1": -12, "ε2": 16}, "interband_ε2": {"0.5 eV": 58, "0.75 eV": 38, "1 eV": 32, "1.25 eV": 25, "1.5 eV": 20, "2 eV": 15, "3 eV": 8.9, "5 eV": 5.8}, "plasmonic_quality_−ε1/ε2_at_633_nm": 0.77, "colour_CIELAB": {"L*": 84, "a*": 1, "b*": 6, "C*": 7}, "sunlight_absorbed_by_an_opaque_piece_percent": 28, "daylight_through_a_10_nm_film_percent": 28, "width_of_hyperbolic_range_eV": 0.0, "absorption_of_a_small_sphere_in_water_um2_per_um3": {"400 to 700 nm": 21, "700 to 1350 nm": 3.6}, "mean_interband_ε2_from_800_to_2500_nm": 32}, "structure": {"cell": {"a": 2.815, "b": 9.779, "c": 4.874, "beta": 90}, "sites": [["Pt", "1a", 0, 0, 0], ["Pt", "1b", 0, 0.5, 0], ["Pt", "1g", 0.5, 0, 0.5], ["Au", "1h", 0.5, 0.5, 0.5], ["Au", "4o", 0.249, 0.2483, 0.7511]], "relaxed_in": "r²SCAN", "starting_structure": "a calculated one from the Alexandria database"}, "ground_state": {"method": "r²SCAN", "program": "dft", "energy_above_hull_meV_per_atom": 38, "magnetic_order": "none"}, "notes_on_the_results": {"notes": ["The free electrons' plasma energy is 6.84 eV (7.2 at 24° from a, 6.9 at 24° from c and 6.4 along b). The plasmon is given for light polarised in the direction in which the crystal conducts best. That polarisation's ε₁ first rises through zero at 5.24 eV, but with an ε₂ of 5.2 that is too damped to count as a plasmon. That polarisation has no plasmon up to 24 eV.", "For light polarised in the direction in which the crystal conducts best, the ε₂ of the transitions between bands is already over 1 at 0.3 eV, the lowest energy that is looked at, so no onset is given.", "At 633 nm, depending on the polarisation, the reflectance runs from 68 to 70%, a contrast of 2 points.", "The absorption of a small sphere of it in water has no strong, clear peak between 0.5 and 5 eV, but rises to 71 μm² per μm³ by 5 eV. The sphere's plasmon needs ε₁ near −3.5 and a small ε₂.", "From 5.87 eV to 6.42 eV, ε₁ is negative for one polarisation and positive for another, and that is the widest of several such stretches. But to count as hyperbolic it has to be larger in size than ε₂ in both, and no such range is 0.05 eV wide. Within that stretch it comes nearest at 6.20 eV, where ε is −0.20 + 5.2i along b and 1.1 + 5.3i at 30° from c."]}, "run_times": {"this_property": ["r²SCAN single point with independent-particle optics (8 atoms, 480 k-points, 134 bands, k·p interpolation between the k-points): 6.2 min on 4 vCPUs (Intel Xeon)."]}}